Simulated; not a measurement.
{"formula": "Cs2OSeCl4", "space_group": "Cmcm", "property": "effective masses", "method": {"name": "r²SCAN+rVV10 without spin–orbit coupling or phonons, as the bare bands' conductivity masses, averaged over each edge's carriers at 300 K", "program": "The DFT code and BoltzTraP2 26.3.1", "known_error": "We have no test on bands as narrow as its holes', whose masses depend strongly on the functional, and whose real carriers often hop as small polarons, while in our tests the electrons' masses of 12 semiconductors were 8% off HSE06's."}, "notes": ["A carrier's mass is the harmonic mean over directions.", "The distance to the next band is the least at one k-point, among the states within 0.1 eV of the edge.", "Values are capped at 50 mₑ. A heavier mass is only rough, and the interpolation's noise can make it far too light.", "Coordinates of k are in the reciprocal axes of the conventional cell.", "The remaining notes are on the crystal's structure and ground state.", "The gap of a halide in r²SCAN+rVV10 is typically 25 to 35% too narrow, by our tests."], "caution": "Some of these results are doubtful; see the notes after them.", "structure": {"cell": {"a": 7.42, "b": 15.347, "c": 8.655}, "sites": [["Cs", "4c", 0, 0.0406, 0.25], ["Cs", "4c", 0, 0.726, 0.25], ["O", "4c", 0, 0.2515, 0.25], ["Se", "4c", 0, 0.3562, 0.25], ["Cl", "16h", 0.239, 0.3787, 0.0488]], "relaxed_in": "r²SCAN+rVV10", "starting_structure": "a calculated one, made by putting other elements into a structure from the Materials Project or the Crystallography Open Database and relaxing it with the learned potential PET-OMat"}, "values": {"electron_mass_mₑ": 1.6, "electron_masses_by_direction_mₑ": {"along a": 0.71, "along c": 3.9, "along b": 5.0}, "electron_density_of_states_mass_mₑ": 2.9, "effective_density_of_conduction_states_at_300_K_per_cm3": 1.3e+20, "conduction_bottom_at": "near k = (0, 0, 0.22)", "distance_to_the_next_conduction_band_eV": 0.0, "hole_mass_mₑ": 3.4, "hole_masses_by_direction_mₑ": {"along a": 1.3, "along c": 7.1, "along b": "over 50"}, "hole_density_of_states_mass_mₑ": 5.6, "effective_density_of_valence_states_at_300_K_per_cm3": 3.3e+20, "valence_top_at": "near k = (0.5, 0, 0)", "distance_to_the_next_valence_band_eV": 0.0}, "ground_state": {"method": "r²SCAN+rVV10", "program": "dft", "energy_above_hull_meV_per_atom": 22, "magnetic_order": "none"}, "notes_on_the_results": {"notes": ["Holes, whose edge lies at a point near k = (0.5, 0, 0): 1.34 mₑ along a, 7.14 along c and 130 along b, with a harmonic mean of 3.36. Their density-of-states mass, with all bands and valleys, is 5.63 mₑ. At the edge's own wavevector, the next band lies 0.08 eV lower. Among the states within 0.1 eV of the edge, that vertical distance falls to zero.", "HSE06 puts the valence top at zone-boundary point k = (0.5, 0.5, 0), so the holes' masses may differ from these."]}, "run_times": {"this_property": ["r²SCAN+rVV10 single point with band energies, 6 runs (16 atoms, 3×3×3 k-mesh): from 13 s (bands at 28 k-points) to 87 s (bands at 320 k-points) on 16 vCPUs, summing to 3.3 min.", "r²SCAN+rVV10 single point with band energies (16 atoms, 3×3×3 k-mesh, bands at 1 k-point): 25 s on 4 vCPUs (Intel Xeon).", "BoltzTraP2, band interpolation and Boltzmann transport (16 atoms, 10 bands, 474 irreducible k-points): 16 s on 4 vCPUs (AMD EPYC).", "Together these used 56 vCPU-minutes."]}}